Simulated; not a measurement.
{"fragment": "AlHCl2", "formula": "AlHCl2", "face": "Mo(110)", "about": "Part of a network of reactions for the thermal atomic layer deposition of Mo on itself. The slab was cut from the crystal at rev-vdW-DF2's lattice (a = 3.149 Å), and is 6.7 Å thick, with its lowest 50% of atoms held. In rev-vdW-DF2's tests of this slab with Cl, CO and an adatom, a finer k-mesh than the energies' moved an energy of adsorption by up to 0.03 eV (1.5%), a wider cell (where the site was the same) by 0.02 eV (0.8%), and more held layers by 0.02 eV (0.9%), where the percentages are of those energies' mean size. ", "method": "Plane-wave PAW DFT. rev-vdW-DF2 made the structures and vibrations, from starts that learned potentials proposed, and r²SCAN+rVV10, optB88-vdW and RPBE are single points on those structures. optB88-vdW is close kin to rev-vdW-DF2, so their agreement shows little, and RPBE has no dispersion, so it binds large fragments too weakly. A star marks what is adsorbed. Each fragment is alone in its cell on a clean face, where a film that grows is crowded and rough. Energies are electronic, with no zero-point energy unless they say so. The slab is Mo64, with its lowest 32 atoms held, in a cell of 1.12 nm² by 25 Å, with a dipole correction. Its k-mesh is 2×2 shifted for structures and 3×3 for energies, which are extrapolated from a Gaussian smearing of 0.2 eV. Each energy had a search for lower electronic states. rev-vdW-DF2's also tested for a magnet, and the other methods have spin only where it found one. Free molecules and solids were relaxed in rev-vdW-DF2 too, in cells and meshes of their own, and each method has one cutoff for them and the slab. Atoms count as bonded within 1.22 times the sum of their covalent radii plus 0.1 Å, and hollows of different stacking aren't told apart. Wavenumbers are with the slab held still, so by the reduced mass the stretch of a bond to one of its atoms is too low, by up to about half where that atom is much the lighter.", "search": "The learned potential PET-MAD relaxed 112 starts, which were made by docking it at random sites. It then tried 64 changes to the lowest. Another learned potential relaxed 144 more starts. DFT relaxed 5 of the proposed structures.", "known_errors": ["Against 9 binding energies of H, O and small molecules on Ru, Rh and Ir, derived from measurements, the mean absolute error was 0.33 eV (29% of the mean size) in rev-vdW-DF2, 0.49 (43%) in r²SCAN+rVV10, 0.33 (29%) in optB88-vdW and 0.29 (25%) in RPBE. In rev-vdW-DF2, all of them were too strong. RPBE's error is mostly that of NH₃ and two alkanes, which it binds too weakly or not at all. In rev-vdW-DF2, 7 differences between them of over 0.2 eV (0.61 on average) were 25% off, and 100% had the right sign. So rev-vdW-DF2 missed our pass mark (0.2 eV and 25%, with differences under 50% off and 85% right in sign). Trends between faces are barely tested. No measured case had a halogen, a precursor or a large ligand, or was on Mo or a compound.", "In all 26 whole reactions that were checked against tabulated enthalpies (of metal halides, carbonyls and RuO₄), all four methods put the way from the gaseous precursor to the film too far uphill, by a mean 1.6 to 1.9 eV a molecule (47% to 57% of the mean size). Their spread doesn't show this error, and how it's shared among the steps is unknown.", "A random 75 early fragments were searched again, about three times as hard and from another seed. In rev-vdW-DF2 that found a state over 0.1 eV lower (3% of a mean formation energy) in 6 of them, by at most 0.8 eV. The larger ones among them had had about 50 to 65 starts on PET-MAD, where later ones have 112."], "first_starts_that_became_something_else_on_PET-MAD": {"Al* + 2 Cl* + H*": 28, "AlHCl* + Cl*": 26, "AlCl* + Cl* + H*": 22, "AlH* + 2 Cl*": 10, "others": 5}, "adsorption_energy_eV": {"reaction": "AlHCl2(g) → AlHCl2*", "rev-vdW-DF2": -2.6, "r²SCAN+rVV10": -2.93, "optB88-vdW": -2.54, "RPBE": -1.67, "range": "1.26 eV, 52% of their mean size (0.39 eV without RPBE)", "signs": "agree"}, "formation_energy_eV": {"reaction": "Al(solid) + 2 HCl(g) → AlHCl2* + 0.5 H2(g)", "rev-vdW-DF2": -4.27, "r²SCAN+rVV10": -4.61, "optB88-vdW": -4.45, "RPBE": -3.3, "range": "1.31 eV, 32% of their mean size (0.34 eV without RPBE)", "signs": "agree"}, "desorption": {"about": "Whole, by detailed balance with an ideal gas, assuming that every collision sticks with no barrier, on 15 sites a nm². It may react sooner. The adsorbate's atoms vibrate harmonically on a rigid slab, with imaginary modes and those under 50 cm⁻¹ raised to that, which understates the entropy of what is loosely bound.", "°C": [200, 300, 400], "rev-vdW-DF2_zero_point_change_on_adsorbing_eV": 0.01, "free_energy_of_adsorption_at_10_Pa_eV": {"rev-vdW-DF2": [-1.34, -1.08, -0.83], "r²SCAN+rVV10": [-1.66, -1.41, -1.16], "optB88-vdW": [-1.28, -1.02, -0.78], "RPBE": [-0.41, -0.16, 0.09]}, "log10_rate_constant_per_s": {"rev-vdW-DF2": [-10.3, -5.7, -2.4], "r²SCAN+rVV10": [-13.8, -8.5, -4.9], "optB88-vdW": [-9.7, -5.1, -2.0], "RPBE": [-0.4, 2.5, 4.5], "range": [13.4, 11.0, 9.4], "range_without_RPBE": [4.1, 3.4, 2.9]}}, "in_rev-vdW-DF2": {"bonded": "Al to 3 Mo; Cl to 1 Mo (×2); H to 1 Mo", "bonds_to_the_slab_Å": {"Al1–Mo(s)": [2.56, 2.69, 2.76], "Cl2–Mo(s)": [2.81], "Cl3–Mo(s)": [2.77], "H4–Mo(s)": [1.91]}, "own_bonds_Å": {"Al1–Cl2": 2.2, "Al1–Cl3": 2.19, "Al1–H4": 1.74}, "bader_charge_e": -0.38, "bader_charges_e": {"Al1": 1.8, "Cl2": -0.77, "Cl3": -0.77, "H4": -0.64}, "work_function_eV": {"clean": 4.84, "with_it": 4.71}, "d_band_centre_of_the_bonded_atoms_when_clean_eV": -0.21, "largest_move_of_a_slab_atom_Å": 0.08, "wavenumbers_cm-1": "45 66 70 100 115 157 268 340 392 447 1093 1320", "structure_Å": "Al1 0.00 0.00 2.08; Cl2 -1.68 1.20 2.83; Cl3 -0.13 -2.07 2.79; H4 1.53 0.80 1.95; Mo(s) 1.33 0.83 0.05; Mo(s) -0.57 -1.79 0.06; Mo(s) -1.53 0.86 0.04"}, "doubts": ["Some of these results are doubtful; see the notes after them."], "notes_on_the_results": {"doubts": ["In DFT 3 of its 5 starts didn't stay whole, and the lowest of those became AlCl* + Cl* + H*, so this minimum may be a high and short-lived one, whose energy is no guide to how strongly the face binds it."]}, "run_times": ["a search for a fragment's poses with the learned potential PET-MAD (68 atoms): 326 s on 16 vCPUs (AMD EPYC).", "relaxations with a learned potential, and not DFT (68 atoms): 22 s on one shared H100.", "rev-vdW-DF2 relaxation of a slab, 6 runs (64 to 68 atoms): 29 to 206 s each on 16 vCPUs (AMD EPYC, Intel Xeon).", "rev-vdW-DF2 single point on a slab, with a search for lower electronic states, 3 runs (64 to 68 atoms): 20 to 315 s each on 16 vCPUs (AMD EPYC).", "r²SCAN+rVV10 single point on a slab, with a search for lower electronic states, 2 runs (64 to 68 atoms): 166 to 357 s each on 16 vCPUs (AMD EPYC, Intel Xeon).", "optB88-vdW single point on a slab, with a search for lower electronic states, 2 runs (64 to 68 atoms): 41 to 62 s each on 16 vCPUs (AMD EPYC).", "RPBE single point on a slab, with a search for lower electronic states, 2 runs (64 to 68 atoms): 34 to 45 s each on 16 vCPUs (AMD EPYC).", "rev-vdW-DF2 force constants of an adsorbate by finite differences in the DFT code (68 atoms): 440 s on 16 vCPUs (Intel Xeon)."]}